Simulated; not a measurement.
{"formula": "Nb2SbO7F", "space_group": "Cmmm", "property": "band gap under pressure", "method": {"name": "r²SCAN, from cells of slightly less and more volume with the shape and atoms relaxed, at 0 K", "program": "dft", "known_error": "In our tests of r²SCAN on nine mostly stiff crystals without moments, the gap's dE/d ln V was on average 1.0 eV from the measured one and its dE/dP 7 meV per GPa, though a soft crystal's error per GPa can be many times that."}, "notes": ["The slopes leave out spin–orbit coupling, which can change them.", "The remaining notes are on the crystal's structure and ground state.", "The gap in r²SCAN is typically 20 to 30% too narrow, by our tests."], "caution": "Some of these results are doubtful; see the notes after them.", "values": {"gap_slope_with_pressure_meV_per_GPa": 48.9, "gap_slope_with_log_volume_eV": -10.9, "least_direct_gap_slope_with_log_volume_eV": -11.2, "hydrostatic_bulk_modulus_GPa": 223}, "structure": {"cell": {"a": 6.45, "b": 10.726, "c": 3.817}, "sites": [["Nb", "4i", 0, 0.304, 0], ["Sb", "2a", 0, 0, 0], ["O", "2d", 0, 0, 0.5], ["O", "4j", 0, 0.3207, 0.5], ["O", "8p", 0.1871, 0.1481, 0], ["F", "2b", 0.5, 0, 0]], "relaxed_in": "r²SCAN", "starting_structure": "a calculated one, made by putting other elements into a structure from the Materials Project or the Crystallography Open Database and relaxing it with the learned potential PET-OMat"}, "ground_state": {"method": "r²SCAN", "program": "dft", "energy_above_hull_meV_per_atom": 0, "band_gap_eV": 2.16, "band_gap_with_spin_orbit_eV": 2.16, "magnetic_order": "none"}, "notes_on_the_results": {"notes": ["With 2% less and more volume (steps of 0.02 in ln V), and the shape and atoms relaxed, the pressure changes by +4.67 and −4.25 GPa, which is a bulk modulus of 223 GPa. Each 1% of volume changes a by 0.41%, b by 0.32% and c by 0.28%.", "The r²SCAN gap changes by +220 meV when squeezed and by −216 meV when stretched, so dE/d ln V is −10.91 eV and dE/dP is 48.9 meV per GPa.", "The least direct gap changes by +224 meV when squeezed and by −225 meV when stretched, so its dE/d ln V is −11.21 eV and its dE/dP is 50.3 meV per GPa.", "A small strain leads to a lower energy, so the structure may be unstable, and these results are for it with its symmetry kept."]}, "run_times": {"this_property": ["r²SCAN relaxation in a fixed cell, 6 runs (11 atoms, 288 k-points): from 6 s (1 step) to 14 s (5 steps) on 16 vCPUs (AMD EPYC), summing to 62 s.", "r²SCAN single point with band energies, 3 runs (11 atoms, 72 k-points, bands at 46 k-points): 9 s each on 4 vCPUs (AMD EPYC), summing to 27 s.", "Together these used 18 vCPU-minutes."]}}